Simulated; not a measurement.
{"what": "The least recoil energy that knocks Cu off a surface, as in sputtering and in the ion step of plasma atomic layer etching", "surface": "bare Cu(100)", "kick": "It's given to the Cu atom, along the outward normal.", "series": "Other records change the material, its ending, the modifier, its coverage, the kicked atoms or the angle.", "method": "Born–Oppenheimer molecular dynamics in plane-wave PAW DFT, with r²SCAN in VASP, a cutoff of 400 eV and no dipole correction. It has a shifted 2×2 mesh, Gaussian smearing of 0.2 eV, whose free energy it follows, and the PAW file Cu.", "search": "The kicked atoms are given one common velocity, and the rest start still, at 0 K. Velocity Verlet moves them on VASP's forces, with no thermostat and a time step that keeps each move under about 0.1 Å. As bonds stretch, the electrons are solved again from spin-polarised starts, and a lower state is taken. A trial near the threshold then goes back to about where that state became the lower. The energy that it still gains is added to the outward motion of the kicked atoms and their ligands. A trial ends once the leading atom has turned back, or has come clear, with whatever it carries, by 2.5 Å more than the covalent radii's sum and at least 4 Å, or by 0.8 Å less once it's over the whole slab and pulled by under 0.2 eV/Å. One that does neither in 1.6 ps or 700 steps, or that nears the slab's next image, counts as not leaving. One that is clear counts as leaving if it has energy to spare. That is its kinetic energy along the normal, less the binding that remains and the numerical drift of the total energy, of which a hot molecule, or one with atoms that weren't kicked, is charged only its rise's share. The binding comes from the slab and the fragment calculated apart, each neutral and as it stands. Kicks are tried until one that takes it off and one that doesn't lie within 6%. That assumes that a stronger kick never does less, which can fail where the atom runs into others or can take them with it. Where that seemed likely, a weaker kick was tried too.", "limits": "This is one site and one direction, and counts only the first flight. What leaves is taken to be neutral, and the electrons stay in their lowest state that was found. Their total spin is free to change, which a real flight may be too quick for, and would then cost more. There are no vibrations, which would spread the threshold, and no spin–orbit coupling, which would lower it for a heavy open-shell atom. It isn't the ion energy at which sputtering begins, since an ion passes on only part of its energy, and that has to be turned outwards.", "check_against_measurements": "Three thresholds in r²SCAN were checked against electron-beam damage. A threshold's largest part is the energy to free an atom, which was checked by 24 elements' cohesive energies, without zero-point or spin–orbit terms. In r²SCAN those are a mean of 0.36 eV (6%) off, and the differences between elements 0.51 eV (25%), of which 94% have the right sign. The three thresholds meet the marks that were set beforehand, but those differences miss theirs, of 20%, so a comparison between elemental solids is rough. Cu's own cohesive energy is 3.86 eV, 10.7% over the measured one (Kittel, 2005).", "slab": "Cu₈₀, over 101 Å². The slab was cut from the bulk crystal, with 5 atomic layers. The lowest 2 are held at the bulk's places. Its lattice is r²SCAN+rVV10's, from our DFT code. Its free atoms were relaxed in r²SCAN in VASP, to a largest force of 0.04 eV/Å. The relaxation was local, and in this one cell, so it can miss a reconstruction of the real face.", "threshold_in_r²SCAN": {"eV": 5.05, "between_eV": [4.865, 5.133], "found": "where the spare energy vanishes, by interpolation", "the_Cu_leaves_just_above_it_as": "Cu", "ratio_to_the_frozen_removal_energy": 1.11}, "the_kicked_atoms": {"about": "In r²SCAN, before the kick. Bonds are judged by distance, up to 1.25 times the covalent radii's sum, but none is counted between a compound's cations, and only one for an H on a non-metal. Bader's charges scatter by about 0.1 e between like atoms.", "kicked_mass_Da": 63.5, "depth_of_the_Cu_under_the_highest_atom_Å": 0.0, "bonds_to_the_rest_Å": {"Cu–Cu": [2.48, 2.48, 2.48, 2.48, 2.52, 2.52, 2.52, 2.52]}, "Bader_charges_e": {"the_kicked_Cu": -0.02, "mean_of_the_atoms_that_hold_it": {"Cu": 0.0}}}, "frozen_removal_energy": {"about": "The energy to take the kicked atoms far away with every atom frozen, theirs and the slab's, as single points on the r²SCAN structure. The slab and the free atoms are each neutral, and each the lowest that a few starting spins led to. The other methods start from r²SCAN's electronic states, and only rVV10 has long-range dispersion. Nothing relaxes, so it's more than a desorption energy.", "eV": {"r²SCAN": 4.54, "r²SCAN+rVV10": 4.8, "PBEsol": 4.76, "RPBE": 3.43}, "the_methods": "agree that it costs energy", "spread_eV": 1.37, "spread_%_of_r²SCAN's": 30.2, "moments_in_r²SCAN_μB": {"free Cu": 1, "the slab that is left": 0.0}}, "trials_in_r²SCAN": [{"kick_eV": 4.865, "outcome": "Cu comes clear, but would fall back", "after_fs": 239, "steps_calculated": 56, "highest_rise_Å": 4.29, "binding_that_remains_eV": 0.1, "spare_eV": -0.21, "gained_by_changes_of_spin_state_eV": 0.02, "drift_of_the_total_energy_%_of_the_kick": 5.3}, {"kick_eV": 5.133, "outcome": "Cu leaves", "after_fs": 193, "steps_calculated": 50, "highest_rise_Å": 4.29, "binding_that_remains_eV": 0.12, "spare_eV": 0.1, "gained_by_changes_of_spin_state_eV": 0.03, "drift_of_the_total_energy_%_of_the_kick": 5.2}, {"kick_eV": 6.66, "outcome": "Cu leaves", "after_fs": 118, "steps_calculated": 45, "highest_rise_Å": 3.98, "kinetic_energy_along_the_normal_eV": 2.2, "binding_that_remains_eV": 0.17, "spare_eV": 1.84, "gained_by_changes_of_spin_state_eV": 0.06, "drift_of_the_total_energy_%_of_the_kick": 2.9}], "the_slowest_flight_that_left": {"about": "In r²SCAN, after the kick of 5.133 eV. The rise, the kinetic energy and the pull are along the normal, for the centre of mass of the kicked atoms with any ligands that hung on them, less any that have broken away. Their moment is that within the PAW spheres, which hold only part of it.", "columns": ["fs", "rise_Å", "kinetic_energy_eV", "the_cell's_potential_energy_eV", "pull_back_eV_per_Å", "moment_μB"], "rows": [[14.52, 0.56, 4.64, 0.52, 1.14, 0.0], [26.84, 1.01, 3.98, 1.22, 1.68, 0.0], [43.21, 1.54, 3.08, 2.08, 1.52, 0.0], [61.96, 2.08, 2.27, 2.9, 1.57, 0.0], [80.26, 2.52, 1.65, 3.49, 1.16, 0.0], [106.56, 3.05, 1.06, 4.1, 1.09, 0.0], [139.58, 3.58, 0.71, 4.54, 0.43, 0.24], [175.45, 4.07, 0.53, 4.71, 0.22, 0.28]], "hardest_pull_eV_per_Å": 1.76, "at_a_rise_of_Å": 1.19, "as_Cu_comes_clear": {"angle_from_the_normal_deg": 6, "kinetic_energy_of_its_sideways_motion_eV": 0.01, "kinetic_energy_of_the_slab_eV": 0.19, "largest_move_of_an_atom_of_the_slab_Å": 0.22}}, "least_energy_of_a_particle_that_could_give_the_kick": {"about": "By the kinematics of one elastic head-on collision, from the r²SCAN threshold. They hold only for one direct hit from behind the atom, as by an electron that has crossed a thin foil, and aren't thresholds for a plasma's ions.", "an_ion_eV": {"He": 22.6, "Ne": 6.9, "Ar": 5.32, "Kr": 5.15, "Xe": 5.74}, "an_electron_keV": 130.0}, "tests_of_the_method": {"The frozen removal energy in r²SCAN on a Γ-centred 3×3 mesh": {"eV": 4.42, "difference_eV": -0.13, "difference_%": -2.8}}, "structure": {"about": "In Å, with atoms counted from 0.", "cell": [[10.07, 0.0, 0.0], [0.0, 10.07, 0.0], [0.0, 0.0, 21.1]], "symbols": ["Cu", "Cu", "Cu", "Cu", "Cu", "Cu", "Cu", "Cu", "Cu", "Cu", "Cu", "Cu", "Cu", "Cu", "Cu", "Cu", "Cu", "Cu", "Cu", "Cu", "Cu", "Cu", "Cu", "Cu", "Cu", "Cu", "Cu", "Cu", "Cu", "Cu", "Cu", "Cu", "Cu", "Cu", "Cu", "Cu", "Cu", "Cu", "Cu", "Cu", "Cu", "Cu", "Cu", "Cu", "Cu", "Cu", "Cu", "Cu", "Cu", "Cu", "Cu", "Cu", "Cu", "Cu", "Cu", "Cu", "Cu", "Cu", "Cu", "Cu", "Cu", "Cu", "Cu", "Cu", "Cu", "Cu", "Cu", "Cu", "Cu", "Cu", "Cu", "Cu", "Cu", "Cu", "Cu", "Cu", "Cu", "Cu", "Cu", "Cu"], "positions": [[1.259, 1.259, 2.0], [1.259, 3.776, 2.0], [1.259, 6.294, 2.0], [1.259, 8.811, 2.0], [3.776, 1.259, 2.0], [3.776, 3.776, 2.0], [3.776, 6.294, 2.0], [3.776, 8.811, 2.0], [6.294, 1.259, 2.0], [6.294, 3.776, 2.0], [6.294, 6.294, 2.0], [6.294, 8.811, 2.0], [8.811, 1.259, 2.0], [8.811, 3.776, 2.0], [8.811, 6.294, 2.0], [8.811, 8.811, 2.0], [2.518, 2.518, 3.78], [2.518, 5.035, 3.78], [2.518, 7.552, 3.78], [2.518, 0.0, 3.78], [5.035, 2.518, 3.78], [5.035, 5.035, 3.78], [5.035, 7.552, 3.78], [5.035, 0.0, 3.78], [7.552, 2.518, 3.78], [7.552, 5.035, 3.78], [7.552, 7.552, 3.78], [7.552, 0.0, 3.78], [0.0, 2.518, 3.78], [0.0, 5.035, 3.78], [0.0, 7.552, 3.78], [0.0, 0.0, 3.78], [3.776, 3.776, 5.568], [3.777, 6.292, 5.567], [3.776, 8.81, 5.567], [3.777, 1.258, 5.567], [6.294, 3.776, 5.567], [6.294, 6.294, 5.567], [6.293, 8.811, 5.567], [6.294, 1.258, 5.567], [8.811, 3.776, 5.567], [8.812, 6.294, 5.568], [8.811, 8.812, 5.568], [8.812, 1.259, 5.567], [1.259, 3.777, 5.567], [1.259, 6.294, 5.567], [1.259, 8.811, 5.567], [1.258, 1.259, 5.567], [5.035, 5.034, 7.359], [5.035, 7.551, 7.358], [5.035, -0.001, 7.358], [5.035, 2.516, 7.357], [7.553, 5.036, 7.357], [7.553, 7.553, 7.358], [7.552, 0.001, 7.358], [7.552, 2.518, 7.357], [0.0, 5.036, 7.357], [0.0, 7.554, 7.358], [-0.001, 0.002, 7.359], [0.0, 2.52, 7.357], [2.518, 5.035, 7.358], [2.518, 7.552, 7.357], [2.517, 0.0, 7.356], [2.517, 2.518, 7.357], [6.294, 6.293, 9.086], [6.295, 8.811, 9.085], [6.291, 1.259, 9.086], [6.295, 3.775, 9.087], [8.81, 6.296, 9.086], [8.813, 8.813, 9.086], [8.809, 1.262, 9.086], [8.813, 3.778, 9.087], [1.258, 6.295, 9.086], [1.262, 8.813, 9.086], [1.257, 1.261, 9.086], [1.26, 3.778, 9.086], [3.775, 6.291, 9.086], [3.777, 8.81, 9.087], [3.774, 1.256, 9.086], [3.778, 3.773, 9.086]], "held_atoms": [0, 1, 2, 3, 4, 5, 6, 7, 8, 9, 10, 11, 12, 13, 14, 15, 16, 17, 18, 19, 20, 21, 22, 23, 24, 25, 26, 27, 28, 29, 30, 31], "kicked_atoms": [64], "direction_of_the_kick": [0, 0, 1], "moves_of_over_0.2_Å_by_the_end_of_the_trial_at_5.133_eV": {"Cu 64": [-0.03, -0.05, 4.29], "Cu 65": [0.0, -0.13, 0.16], "Cu 67": [0.0, 0.14, 0.16], "Cu 68": [-0.13, 0.0, 0.16], "Cu 76": [0.14, 0.01, 0.16]}}, "run_times": ["r²SCAN relaxation in VASP (80 atoms): 916 s on 32 vCPUs (AMD EPYC).", "single point in VASP (r²SCAN), 7 runs (79 to 80 atoms): 537 to 2,070 s each on 32 vCPUs (AMD EPYC).", "single points of a free atom or molecule in VASP, in several spin states (r²SCAN) (1 atoms): 79 s on 16 vCPUs (AMD EPYC).", "a leg of a r²SCAN trajectory in VASP, 7 runs (80 atoms): 1,942 to 4,892 s each on 32 vCPUs (AMD EPYC).", "single points in VASP (r²SCAN, r²SCAN+rVV10, PBEsol, RPBE), 2 runs (79 to 80 atoms): 893 to 947 s each on 32 vCPUs (AMD EPYC, Intel Xeon).", "single points of a free atom or molecule in VASP, in several spin states (r²SCAN, r²SCAN+rVV10, PBEsol, RPBE) (1 atoms): 105 s on 16 vCPUs (AMD EPYC).", "r²SCAN single point in VASP, with Bader's charges by critic2 (80 atoms): 440 s on 32 vCPUs (AMD EPYC)."]}